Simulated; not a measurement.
{"fragment": "SiHI2", "formula": "SiHI2", "covered_by": "I*, 7 in the cell, or 6.1 a nm²", "face": "NiSi₂(111)", "about": "Part of a network of reactions for the thermal atomic layer deposition of NiSi2 on itself. The slab was cut from the crystal at rev-vdW-DF2's lattice (a = 5.437 Å), and is 10.9 Å thick, with its lowest 50% of atoms held and Si outermost. In rev-vdW-DF2 it had the lowest surface energy of 18 endings of 9 low-index faces that aren't polar, each in its smallest cell, at chemical potentials midway between those of the film's equilibria with its two neighbouring solids. In rev-vdW-DF2's tests of this slab with Cl, CO and an adatom, a finer k-mesh than the energies' moved an energy of adsorption by up to 0.02 eV (2.5%), a wider cell (where the site was the same) by 0.009 eV (1.1%), and more held layers by 0.01 eV (1.2%), where the percentages are of those energies' mean size.", "method": "Plane-wave PAW DFT in our DFT code. rev-vdW-DF2 made the structures and vibrations, from starts that learned potentials proposed, and r²SCAN+rVV10, optB88-vdW and RPBE are single points on those structures. optB88-vdW is close kin to rev-vdW-DF2, so their agreement shows little. RPBE has no dispersion, so it binds large fragments too weakly, to the slab and to each other. A star marks what is adsorbed. Energies are electronic, with no zero-point energy unless they say so. PET-MAD ran with D3 dispersion. The slab is Ni36Si72, with its lowest 54 atoms held, in a cell of 1.15 nm² by 27.5 Å, with a dipole correction. Its k-mesh is 2×2 shifted for structures and 3×3 shifted for energies, which are extrapolated from a Gaussian smearing of 0.2 eV. Each energy had a search for lower electronic states. rev-vdW-DF2's also tested for a magnet, and the other methods have spin only where it found one. In a bond or a structure the slab's atoms are marked (s) and the layer's (l), and z is from the slab's highest atom under the layer alone. Atoms count as bonded within 1.22 times the sum of their covalent radii plus 0.1 Å, and hollows of different stacking aren't told apart. Wavenumbers are with the slab held still, so by the reduced mass the stretch of a bond to one of its atoms is too low, by up to about half where that atom is much the lighter. The layer is held still too, so the stretch of a heavy atom's bond to one of its light atoms can be several times too low. The layer's copies are spectators, and whatever the equation names is added to them. Every structure has that same count, which stay whole on the slab but are arranged anew, and its energy is taken against the layer alone, as its own search arranged it, which needn't be the lowest way. What is added can squeeze the spectators into the rest of a small cell, which can cost more than on a wide face at this coverage. Only a metal atom that is added, bare or in a complex, may bond to spectators, and not if one of its ligands is their like. Any other bond to one counts as another species, and so as another step. Whether such a layer would form, or last at a process's temperature, isn't tested here.", "the_layer_alone_in_rev-vdW-DF2": {"copies_by_their_bonds": {"I to 1 Si": 7}}, "known_errors": ["Against 9 binding energies of H, O and small molecules on Ru, Rh and Ir, derived from measurements, the mean absolute error was 0.33 eV (29% of the mean size) in rev-vdW-DF2, 0.49 (43%) in r²SCAN+rVV10, 0.33 (29%) in optB88-vdW and 0.29 (25%) in RPBE. In rev-vdW-DF2, all of them were too strong. RPBE's error is mostly that of NH₃ and two alkanes, which it binds too weakly or not at all. In rev-vdW-DF2, 7 differences between them of over 0.2 eV (0.61 on average) were 25% off, and 100% had the right sign. So rev-vdW-DF2 missed our pass mark (0.2 eV and 25%, with differences under 50% off and 85% right in sign). Trends between faces are barely tested. No measured case had a halogen, a precursor or a large ligand, or was on Mo or a compound.", "That check is of clean faces. Among spectators only two values were checked, water's binding among O on Ru and CO's barrier to burning among O on Rh (with 0.44 of a layer, against the measured 0.5), and the mean absolute error was 0.18 eV (20% of the mean size) in rev-vdW-DF2, 0.33 (37%) in r²SCAN+rVV10, 0.18 (21%) in optB88-vdW and 0.27 (30%) in RPBE. These are too few for a pass.", "A lower arrangement may exist. A fragment that is no step's reactant has seldom had such a start.", "Of 161 random states and tops on covered faces, a search twice as long from another seed found one lower by over 0.1 eV for 29 (18%), by 1.12 eV at most, and only a higher one for 25. It found one for 1 of the 2 that had none.", "In 14 random cases with no spin in the narrower cells, VASP's r²SCAN+rVV10 gave the saddles' heights over their two ends within 0.008 eV of this program's on average (1.0% of their mean size), and 0.04 eV at worst."], "search": "The learned potential PET-MAD relaxed 65 starts, and then 32 changes to the lowest. Some were set aside, as a spectator rose out of contact with the slab (11 starts); it bonded to a spectator (1 start); it broke up (1 start). Another learned potential relaxed the lowest again. DFT relaxed 3 of the proposed structures.", "reaction": "2 HI(g) + SiH4(g) → SiHI2* + 2.5 H2(g)", "its_energy_eV": {"covered": {"rev-vdW-DF2": -1.55, "r²SCAN+rVV10": -1.72, "optB88-vdW": -1.6, "RPBE": 0.13, "range": "1.85 eV, 148% of their mean size (0.17 eV without RPBE)", "signs": "differ, but only by RPBE's"}, "clean": {"rev-vdW-DF2": -2.48, "r²SCAN+rVV10": -2.6, "optB88-vdW": -2.58, "RPBE": -1.54}}, "rise_from_the_clean_face_eV": {"rev-vdW-DF2": 0.93, "r²SCAN+rVV10": 0.88, "optB88-vdW": 0.98, "RPBE": 1.66, "range": "0.78 eV, 70% of their mean size (0.10 eV without RPBE)", "signs": "agree"}, "in_rev-vdW-DF2": {"bonded": "Si to 1 Si; I to 1 Si", "bonded_on_the_clean_face": "Si to 1 Si", "bonds_to_the_slab_Å": {"Si2–Si(s)": [2.4], "I4–Si(s)": [2.77]}, "own_bonds_Å": {"I1–Si2": 2.5, "Si2–H3": 1.48, "Si2–I4": 2.61}, "bader_charge_e": -0.04, "bader_charges_e": {"I1": -0.43, "Si2": 1.29, "H3": -0.62, "I4": -0.29}, "work_function_eV": {"the_layer_alone": 5.1, "with_it": 4.95}, "wavenumbers_cm-1": "30 43 61 66 73 86 193 280 351 607 690 2195", "to_the_nearest_spectators_Å": ["H3–I(l) 2.60", "H3–I(l) 2.89", "I1–I(l) 3.77"], "structure_Å": "I1 0.00 0.00 4.53; Si2 -0.20 -1.05 2.28; H3 -1.56 -1.62 2.39; I4 1.17 -3.24 2.65; Si(s) -0.24 -0.29 0.00; Si(s) 1.58 -3.63 -0.07; I(l) -2.67 -3.97 2.41; I(l) -4.16 -0.36 2.47; I(l) 1.31 2.78 2.34"}, "run_times": ["a search for a fragment's layers with the learned potential PET-MAD (119 atoms): 1,634 s on 16 vCPUs (AMD EPYC).", "anneals by molecular dynamics, and relaxations with a learned potential, and not DFT (115 atoms): 102 s on one shared H100.", "relaxations with a learned potential, and not DFT, 2 runs (115 to 119 atoms): 1 s each on one shared H100.", "rev-vdW-DF2 relaxation of a slab in our DFT code, 7 runs (115 to 119 atoms): 81 to 319 s each on 16 vCPUs (AMD EPYC, Intel Xeon).", "rev-vdW-DF2 single point on a slab in our DFT code, with a search for lower electronic states, 3 runs (115 to 119 atoms): 27 to 415 s each on 16 vCPUs (AMD EPYC).", "a search for a fragment's poses with the learned potential PET-MAD (112 atoms): 665 s on 16 vCPUs (Intel Xeon).", "a search for a fragment's poses among spectators with the learned potential PET-MAD (119 atoms): 363 s on 16 vCPUs (AMD EPYC).", "r²SCAN+rVV10 single point on a slab in our DFT code, with a search for lower electronic states, 2 runs (115 to 119 atoms): 217 to 232 s each on 16 vCPUs (AMD EPYC).", "optB88-vdW single point on a slab in our DFT code, with a search for lower electronic states, 2 runs (115 to 119 atoms): 53 to 91 s each on 16 vCPUs (AMD EPYC).", "RPBE single point on a slab in our DFT code, with a search for lower electronic states, 2 runs (115 to 119 atoms): 49 to 80 s each on 16 vCPUs (AMD EPYC).", "rev-vdW-DF2 force constants of an adsorbate by finite differences in our DFT code (119 atoms): 292 s on 16 vCPUs (AMD EPYC)."]}